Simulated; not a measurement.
{"formula": "Rb2SrBr4", "space_group": "Pbam", "property": "refractive index and optical absorption", "method": {"name": "r²SCAN+rVV10 by independent particles, moved to HSE06's gap, without excitons, local fields, phonons or spin–orbit coupling", "program": "dft", "known_error": "In our tests on 54 crystals with direct gaps over 1.2 eV, it missed the refractive index measured below the gap by 3% on average, while Abbe numbers were about a quarter too high, and absorption near the edge was often only half the measured."}, "notes": ["The onsets rest on HSE06's gap, which is too narrow in such halides, and leave out excitons, which lower a real edge and so take back part of that error. In our tests on five, that gap lay from 1.5 eV under the measured edge of absorption to 0.3 above it.", "The remaining notes are on the crystal's structure and ground state.", "The gap of a halide in r²SCAN+rVV10 is typically 25 to 35% too narrow, by our tests."], "caution": "Some of these results are doubtful; see the notes after them.", "structure": {"cell": {"a": 8.459, "b": 13.444, "c": 4.723}, "sites": [["Rb", "4g", 0.0806, 0.3194, 0], ["Sr", "2b", 0, 0, 0.5], ["Br", "4g", 0.2225, 0.052, 0], ["Br", "4h", 0.138, 0.7951, 0.5]], "relaxed_in": "r²SCAN+rVV10", "starting_structure": "a calculated one from the Alexandria database"}, "values": {"refractive_index_at_long_wavelengths": 1.65, "electronic_permittivity": 2.73, "refractive_index_at_589_nm": 1.68, "refractive_index_at_589_nm_by_polarisation": {"along a": 1.68, "along b": 1.67, "along c": 1.68}, "birefringence_at_long_wavelengths": 0.006, "birefringence_at_589_nm": 0.007, "abbe_number": 38, "onset_of_direct_absorption_at_1_per_μm_eV": 5.57, "onset_above_band_gap_eV": 0.11, "onset_of_direct_absorption_at_10_per_μm_eV": 6.58, "direct_absorption_at_589_nm_per_μm": 0, "efficiency_of_an_ideal_solar_cell_0.5_μm_thick_by_direct_absorption_percent": 0.0}, "ground_state": {"method": "r²SCAN+rVV10", "program": "dft", "energy_above_hull_meV_per_atom": 12, "magnetic_order": "none"}, "notes_on_the_results": {"notes": ["Every transition is moved up by 0.67 eV, which makes the least direct gap 5.46 eV, as in HSE06. That is also its band gap.", "The transition across r²SCAN+rVV10's least direct gap, at Γ, is allowed: its Kane energy 2|p|²/m is 1.77 eV, as a mean over polarisations (0.00 along a, 5.3 along b and 0.00 along c).", "Some polarisation reaches 1 per μm at 5.48 eV, and at 5.64 eV all of them do, a spread of 0.17 eV. By axis, it is first reached at 5.60 eV along a, 5.48 eV along b and 5.64 eV along c.", "Up to 12 eV, the mean ε₂, smoothed by 0.1 eV, has a peak of 4.5 at 7.6 eV.", "Spin–orbit coupling, which is left out, narrows the least direct gap by 0.13 eV, and may move the onsets by as much."]}, "run_times": {"this_property": ["HSE06 single point with band energies (14 atoms, 18 k-points, bands at 7 k-points): 20 s on 16 vCPUs (Intel Xeon).", "r²SCAN+rVV10 single point with independent-particle optics (14 atoms, 36 k-points, 18-point k-mesh for the optics, 156 bands, k·p interpolation between the k-points): 2.2 min on 4 vCPUs (Intel Xeon).", "r²SCAN+rVV10 single point with independent-particle optics (14 atoms, 36 k-points, 1 k-point for the optics, 58 empty bands): 59 s on 4 vCPUs (Intel Xeon).", "Together these used 18 vCPU-minutes."]}}